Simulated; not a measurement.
{"formula": "NaMgCo2F8", "space_group": "Cmmm", "property": "effective masses", "method": {"name": "r²SCAN+U without spin–orbit coupling or phonons, as the bare bands' conductivity masses, averaged over each edge's carriers at 300 K", "program": "The DFT code and BoltzTraP2 26.3.1"}, "notes": ["A carrier's mass is the harmonic mean over directions.", "The distance to the next band is the least at one k-point, among the states within 0.1 eV of the edge.", "The masses are averaged over magnetic domains.", "The moments are held in their order, which a real crystal may have lost at 300 K. Another order, even of nearly the same energy, can halve or double a heavy mass.", "Values are capped at 50 mₑ. A heavier mass is only rough, and the interpolation's noise can make it far too light.", "These masses can depend strongly on the U, and with the same U two codes differed by a quarter in one of our tests. Real carriers in such a crystal may hop as small polarons, which are left out.", "The remaining notes are on the crystal's structure and ground state.", "In our tests on five chlorides and bromides, the gap in r²SCAN with a U was up to 1.5 eV too narrow. We have tested no fluoride, whose gap may be several eV too narrow.", "r²SCAN+U can choose the wrong magnetic order, or give one to a crystal that really has none."], "caution": "Some of these results are doubtful; see the notes after them.", "values": {"electron_mass_mₑ": "over 50", "electron_masses_by_direction_mₑ": {"along b": "over 50", "along c": "over 50", "along a": "over 50"}, "electron_density_of_states_mass_mₑ": 20, "effective_density_of_conduction_states_at_300_K_per_cm3": 2.3e+21, "distance_to_the_next_conduction_band_of_its_spin_eV": 2.13, "hole_mass_mₑ": "over 50", "hole_masses_by_direction_mₑ": {"along c": "over 50", "along b": "over 50", "along a": "over 50"}, "hole_density_of_states_mass_mₑ": 25, "effective_density_of_valence_states_at_300_K_per_cm3": 3.1e+21, "distance_to_the_next_valence_band_of_its_spin_eV": 1.23}, "structure": {"cell": {"a": 6.544, "b": 6.753, "c": 6.324}, "sites": [["Na", "2a", 0, 0, 0], ["Mg", "2d", 0, 0, 0.5], ["Co", "4l", 0, 0.5, 0.2512], ["F", "4i", 0, 0.3226, 0], ["F", "4j", 0, 0.3038, 0.5], ["F", "8o", 0.2086, 0, 0.2746]], "relaxed_in": "r²SCAN+U (U = 2.3 eV on Co)", "starting_structure": "a calculated one from the Alexandria database"}, "ground_state": {"method": "r²SCAN+U", "program": "dft", "energy_above_hull_meV_per_atom": 30, "magnetic_order": "antiferromagnetic"}, "notes_on_the_results": {"notes": ["Electrons: 51 mₑ along b, 52 along c and 54 along a, with a harmonic mean of 52. Their density-of-states mass, with all bands and valleys, is 20.1 mₑ. At the edge's own wavevector, the next band of its spin lies 2.28 eV higher. Among the states within 0.1 eV of the edge, that vertical distance falls to about 2.13 eV.", "Holes: 130 mₑ along c, 240 along b and 250 along a, with a harmonic mean of 190. Their density-of-states mass, with all bands and valleys, is 25.1 mₑ. At the edge's own wavevector, the next band of its spin lies 1.29 eV lower. Among the states within 0.1 eV of the edge, that vertical distance falls to about 1.23 eV.", "The gap of these bands, 0.15 eV, is well under HSE06's, 0.57, but HSE06 can overstate the gaps of such compounds, so either may be the nearer.", "The real crystal may be a metal, without these band edges.", "The magnetic cell is twice as large as the crystal's primitive cell. That folds the bands, so the next band can be the same one, brought from another wavevector."], "on_the_method": {"known_error": "We have no test on magnets or on bands as narrow as its electrons' and holes', whose masses depend strongly on the functional and the U, and whose real carriers often hop as small polarons."}}, "run_times": {"this_property": ["r²SCAN+U single point with band energies, 4 runs (24 atoms, 128 k-points, spin-polarised): from 17 s (bands at 66 k-points) to 2.1 min (bands at 320 k-points) on 16 vCPUs, summing to 4.0 min.", "BoltzTraP2, band interpolation and Boltzmann transport (24 atoms, 4 bands, 66 irreducible k-points): 4 s on 4 vCPUs (AMD EPYC).", "Together these used 65 vCPU-minutes."]}}